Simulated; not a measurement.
{"formula": "CaCuN", "space_group": "P4_2/mmc", "property": "Seebeck coefficient against doping and temperature", "of": {"carriers": "electrons"}, "method": {"name": "Boltzmann equation at a constant relaxation time, on HSE06's bands with spin–orbit coupling", "program": "The DFT code and BoltzTraP2 26.3.1", "known_error": "In our tests on 16 doped crystals with gaps under 1 eV in r²SCAN, it missed 66 measured coefficients by 20 μV/K in the median, and nine in ten by under 70. Our tests had bands that were fitted to HSE06's levels at fewer k-points."}, "notes": ["Each mass is that of one parabolic band with as many electrons and the same conductivity or Seebeck coefficient.", "The values without an axis are for grains of all orientations side by side.", "While one sign of carrier conducts, the coefficient depends on how the relaxation time changes with energy, and not on its length. The second set of values has scattering in proportion to the density of states, which in doped crystals missed measurements by more, nearly always falling short, and sometimes had the wrong sign.", "The highest power factor is sought among the dopings of 10¹⁷ to 10²¹ per cm³ that give the coefficient the carriers' own sign, and leave the Fermi level within 0.5 eV of the gap.", "Doping only moves the Fermi level in the static crystal's bands, which is crude at 10²¹ per cm³. Phonon drag and polarons are left out, and whether the crystal can be so doped or so heated isn't calculated."], "caution": "The crystal's structure or ground state is in some doubt; see the notes after the results.", "values": {"net_doping_per_cm3": [1e+18, 1e+19, 1e+20, 1e+21], "seebeck_coefficient_microvolt_per_K": {"300 K": [-537, -345, -167, -30], "600 K": [-624, -426, -231, -60], "900 K": [-660, -466, -269, -87]}, "seebeck_coefficient_with_scattering_by_density_of_states_microvolt_per_K": {"300 K": [-366, -193, -118, -24], "600 K": [-548, -355, -191, -49], "900 K": [-620, -424, -238, -71]}, "seebeck_coefficient_by_axis_microvolt_per_K": {"a": {"300 K": [-544, -351, -168, -30], "600 K": [-625, -427, -231, -59], "900 K": [-660, -466, -268, -85]}, "c": {"300 K": [-442, -267, -153, -42], "600 K": [-612, -417, -237, -80], "900 K": [-676, -480, -288, -111]}}, "conductivity_over_relaxation_time_1e18_per_ohm_m_s": {"300 K": [0.066, 0.65, 6.3, 58], "600 K": [0.062, 0.62, 6.2, 57], "900 K": [0.061, 0.61, 6.0, 56]}, "conductivity_over_relaxation_time_by_axis_1e18_per_ohm_m_s": {"a": {"300 K": [0.091, 0.91, 9.1, 82], "600 K": [0.089, 0.89, 8.8, 80], "900 K": [0.087, 0.86, 8.6, 78]}, "c": {"300 K": [0.014, 0.12, 0.82, 9.6], "600 K": [0.0092, 0.091, 0.86, 9.8], "900 K": [0.0091, 0.09, 0.9, 10]}}, "undoped_seebeck_coefficient_microvolt_per_K": {"900 K": -447}, "undoped_seebeck_coefficient_with_scattering_by_density_of_states_microvolt_per_K": {"900 K": -785}, "undoped_seebeck_coefficient_by_axis_microvolt_per_K": {"a": {"900 K": -434}, "c": {"900 K": -764}}, "undoped_conductivity_over_relaxation_time_1e18_per_ohm_m_s": {"900 K": 0.0064}, "undoped_conductivity_over_relaxation_time_by_axis_1e18_per_ohm_m_s": {"a": {"900 K": 0.0092}, "c": {"900 K": 0.00079}}, "undoped_carriers_of_each_sign_per_cm3": {"900 K": 8.2e+16}, "fermi_level_above_the_conduction_band_bottom_eV": {"300 K": [-0.07, -0.01, 0.07, 0.29], "600 K": [-0.22, -0.1, 0.03, 0.29], "900 K": [-0.39, -0.21, -0.02, 0.28]}, "conductivity_mass_in_electron_masses": {"300 K": [0.43, 0.43, 0.44, 0.49], "600 K": [0.45, 0.45, 0.46, 0.5], "900 K": [0.47, 0.47, 0.47, 0.51]}, "seebeck_mass_in_electron_masses": {"300 K": [1.4, 1.5, 1.5, 1.0], "600 K": [1.4, 1.4, 1.4, 1.0], "900 K": [1.3, 1.3, 1.2, 1.0]}, "highest_power_factor_over_relaxation_time_1e10_W_per_m_K2_s": {"300 K": 18, "600 K": 37, "900 K": 56}, "doping_at_that_power_factor_per_cm3": {"300 K": 1e+20, "600 K": 2e+20, "900 K": 3e+20}, "seebeck_coefficient_at_that_power_factor_microvolt_per_K": {"300 K": -153, "600 K": -165, "900 K": -167}, "gap_of_these_bands_eV": 1.37}, "structure": {"cell": {"a": 3.667, "c": 6.755}, "sites": [["Ca", "2e", 0, 0, 0.25], ["Cu", "2b", 0.5, 0.5, 0], ["N", "2c", 0, 0.5, 0]], "relaxed_in": "r²SCAN", "starting_structure": "a calculated one from the Alexandria database"}, "ground_state": {"method": "r²SCAN", "program": "dft", "energy_above_hull_meV_per_atom": 0, "magnetic_order": "none"}, "notes_on_the_results": {"notes": ["HSE06's levels were calculated at every k-point. A rough fit to them, from r²SCAN's bands, served only to choose the first of those k-points.", "The bands have a gap of 1.37 eV, against a gap of 0.47 eV in r²SCAN with spin–orbit coupling.", "Within 0.3 eV of their bottom, the conduction bands have minima at M (one valley) and at M (one valley, shared by 2 bands, 0.05 eV higher). Valleys with a barrier of under 15 meV between them count as one. Where two bands cross, the interpolation can make the crossing look like a valley.", "The sums count the calculated bands' states within 1.2 eV of the band edges, with BoltzTraP2's limit on the Fermi function's argument (fd._FD_XMAX) set to 60. For the second set, our script finds the mean squared velocity at each energy in bins of 0.005 meV, on up to eight randomly shifted k-meshes.", "BoltzTraP2 interpolated the bands from 407 k-points that symmetry leaves distinct, and misses further points near the edges by about 1 meV. As a check, the sums were repeated with those further points in the interpolation, with other random shifts. That changes the given tables of Seebeck coefficients and conductivities by 1% or less, with a coefficient's size taken as at least 86 μV/K and at most 500.", "The undoped values hang on the gap, and the coefficient above all on the assumption that electrons and holes have the same relaxation time. At 900 K they hold only for a perfect crystal, since a real one's defects can outnumber so few carriers. At 300 and 600 K so few carriers cross the gap that they aren't given.", "The remaining notes are on the crystal's structure and ground state.", "In r²SCAN, a gap as narrow as this crystal's is often half the real one, or less."]}, "run_times": {"this_property": ["r²SCAN+SOC single point with band energies, 4 runs (6 atoms, 192 k-points): from 10 s (bands at 50 k-points) to 15 s (bands at 125 k-points) on 16 vCPUs (AMD EPYC), summing to 50 s.", "r²SCAN+SOC single point with band energies, 4 runs (6 atoms, 192 k-points): from 11 s (bands at 8 k-points) to 14 s (bands at 20 k-points) on 4 vCPUs (AMD EPYC), summing to 51 s.", "Gaussian-process model of a hybrid's correction to the bands, 4 runs: 1 to 2 s each on 4 vCPUs (AMD EPYC), summing to 6 s.", "HSE06+SOC single point with band energies, 3 runs (6 atoms, 75 k-points, light settings): from 29 s (bands at 21 k-points) to 34 s (bands at 17 k-points) on 16 vCPUs (AMD EPYC), summing to 96 s.", "HSE06+SOC single point with band energies, 4 runs (6 atoms, 75 k-points, light settings): from 91 s (bands at 10 k-points) to 6.1 min (bands at 150 k-points) on 16 vCPUs (Intel Xeon), summing to 18 min.", "BoltzTraP2, band interpolation and Boltzmann transport, 2 runs (6 atoms, 8 bands): 21 s (407 irreducible k-points) and 22 s (439 irreducible k-points) on 4 vCPUs (AMD EPYC).", "BoltzTraP2, band interpolation and search for valleys (6 atoms, 8 bands, 407 irreducible k-points): 14 s on 4 vCPUs (AMD EPYC).", "Together these used 5.6 vCPU-hours."]}}